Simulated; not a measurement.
{"formula": "KBa2IrO4", "space_group": "I4/mmm", "property": "refractive index and optical absorption", "method": {"name": "r²SCAN by independent particles, moved to HSE06's gap, without excitons, local fields, phonons or spin–orbit coupling", "program": "dft", "known_error": "We have no test on magnets, and in our tests on 54 other crystals with direct gaps over 1.2 eV, it missed the refractive index measured below the gap by 3% on average."}, "notes": ["Spin–orbit coupling, which is left out, may change the gap and this spectrum.", "The onsets share the error of HSE06's gap. In our one test on a magnet of a 4d or 5d metal HSE06's gap was about 2 eV wider than the measured one, and in 44 magnetic insulators of 3d metals it missed by 0.7 eV on average.", "The remaining notes are on the crystal's structure and ground state.", "The magnetic orders were compared without spin–orbit coupling, which is strong on Ir, and can change which is lowest.", "r²SCAN can choose the wrong magnetic order, or give one to a crystal that really has none."], "caution": "Some of these results are doubtful; see the notes after them.", "structure": {"cell": {"a": 6.297, "c": 7.185}, "sites": [["K", "2a", 0, 0, 0], ["Ba", "4d", 0, 0.5, 0.25], ["Ir", "2b", 0, 0, 0.5], ["O", "8h", 0.2799, 0.2799, 0]], "relaxed_in": "r²SCAN", "starting_structure": "a calculated one from the Alexandria database"}, "values": {"refractive_index_at_long_wavelengths": 2.06, "electronic_permittivity": 4.26, "refractive_index_at_589_nm": 2.17, "refractive_index_at_589_nm_by_polarisation": {"across c": 2.22, "along c": 2.05}, "birefringence_at_long_wavelengths": 0.169, "birefringence_at_589_nm": 0.203, "abbe_number": null, "onset_of_direct_absorption_at_1_per_μm_eV": 2.3, "onset_above_band_gap_eV": 0.37, "onset_of_direct_absorption_at_10_per_μm_eV": 2.86, "direct_absorption_at_589_nm_per_μm": 0.018, "efficiency_of_an_ideal_solar_cell_0.5_μm_thick_by_direct_absorption_percent": 10.6}, "ground_state": {"method": "r²SCAN", "program": "dft", "energy_above_hull_meV_per_atom": 18, "magnetic_order": "antiferromagnetic"}, "notes_on_the_results": {"notes": ["Every transition is moved up by 1.30 eV, which makes the least direct gap 2.02 eV, as in HSE06. The band gap in HSE06 is 1.93 eV, and without phonons nothing is absorbed between the two.", "The transition across r²SCAN's least direct gap is forbidden or nearly so: its Kane energy 2|p|²/m is under 0.01 eV. No transition at that point up to 3.0 eV higher has a mean Kane energy of 1 eV.", "Some polarisation reaches 1 per μm at 2.29 eV, and at 2.46 eV all of them do, a spread of 0.17 eV. By axis, it is first reached at 2.31 eV across c and 2.29 eV along c. In between, the strongest absorption falls back to 1.1 per μm, at 2.44 eV.", "Up to 9 eV, the mean ε₂, smoothed by 0.1 eV, has 5 peaks, of which the lowest in energy and the most prominent are 0.95 at 2.9 eV, 3.5 at 4.5 eV, 3.0 at 5.4 eV and 4.8 at 8.1 eV.", "Light of 589 nm lies above the direct gap, so the index there is the real part of a complex one, which we haven't tested and which can change fast with the wavelength. The mean index rises by 0.0412 from 656 to 486 nm, for an Abbe number of 28.4, which doesn't count, since the crystal absorbs at or near those wavelengths.", "Sunlight (AM1.5G) offers 16.2 mA/cm² above the band gap of 1.93 eV, of which a film 500 nm thick on a mirror, with no reflection at its front, absorbs 7.1 by direct transitions. With only the radiative loss of a perfect absorber with that gap, a film's efficiency would be 10.6%. That is as uncertain as the absorption near the edge.", "The shift exceeds the gap that it corrects, so the strength of the absorption near the edge is uncertain. Where that absorption is strong, the index is uncertain too, even at long wavelengths. In a magnet one shift for all transitions is crude, and those within an ion's own shell, which colour many such crystals, are missing. Its magnetic order, with its orbitals, has less symmetry than the given structure, and so adds to any difference between polarisations. Domains, or warmth, would average that part out. If p, d or f levels of Ir form a band edge, spin–orbit coupling mixes them, which can brighten a weak or forbidden transition, though not one that parity forbids, and can shrink the spread between polarisations.", "The order of its spins splits polarisations that the given structure makes alike, so the spread of the onsets is unsure, and the birefringence may owe something to that order.", "The remaining notes are on the crystal's structure and ground state.", "In its magnetic order, a distortion strains the crystal by up to 1.8% and shifts atoms by up to 0.03 Å, which is averaged out in the structure that is given.", "Without a U, the gap in r²SCAN of a compound with moments on an open d shell can be several times too narrow."]}, "run_times": {"this_property": ["HSE06 single point with band energies (16 atoms, 32 k-points, bands at 1 k-point, spin-polarised): 27 s on 16 vCPUs (Intel Xeon).", "r²SCAN single point with independent-particle optics (16 atoms, 144 k-points, 72-point k-mesh for the optics, 157 bands, k·p interpolation between the k-points, spin-polarised): 53 s on 16 vCPUs (Intel Xeon).", "r²SCAN single point with independent-particle optics (16 atoms, 144 k-points, 1 k-point for the optics, 53 empty bands, spin-polarised): 37 s on 16 vCPUs (Intel Xeon).", "Together these used 31 vCPU-minutes."]}}